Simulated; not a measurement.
{"fragment": "PO", "formula": "PO", "face": "CoSi₂(111)", "about": "Part of a survey of atoms and small clusters of C, B, Si and P, some with N or O, which a precursor or co-reactant might leave in the thermal atomic layer deposition of CoSi2 on itself. The slab was cut from the crystal at rev-vdW-DF2's lattice (a = 5.349 Å), and is 10.7 Å thick, with its lowest 50% of atoms held and Si outermost. In rev-vdW-DF2 it had the lowest surface energy of 18 endings of 9 low-index faces that aren't polar, each in its smallest cell, at chemical potentials midway between those of the film's equilibria with its two neighbouring solids. In rev-vdW-DF2's tests of this slab with Cl, CO and an adatom, a finer k-mesh than the energies' moved an energy of adsorption by up to 0.02 eV (1.6%), a wider cell (where the site was the same) by 0.01 eV (1.2%), and more held layers by 0.09 eV (7.5%), where the percentages are of those energies' mean size.", "method": "Plane-wave PAW DFT. rev-vdW-DF2 made the structures and vibrations, from starts that learned potentials proposed, and r²SCAN+rVV10, optB88-vdW and RPBE are single points on those structures. optB88-vdW is close kin to rev-vdW-DF2, so their agreement shows little, and RPBE has no dispersion, so it binds large fragments too weakly. A star marks what is adsorbed. Each fragment is alone in its cell on a clean face, where a film that grows is crowded and rough. Energies are electronic, with no zero-point energy unless they say so. The slab is Co36Si72, with its lowest 54 atoms held, in a cell of 1.12 nm² by 25 Å, with a dipole correction. Its k-mesh is 2×2 shifted for structures and 3×3 shifted for energies, which are extrapolated from a Gaussian smearing of 0.2 eV. Each energy had a search for lower electronic states. rev-vdW-DF2's also tested for a magnet, and the other methods have spin only where it found one. Free molecules and solids were relaxed in rev-vdW-DF2 too, in cells and meshes of their own, and each method has one cutoff for them and the slab. Atoms count as bonded within 1.22 times the sum of their covalent radii plus 0.1 Å, and hollows of different stacking aren't told apart. Wavenumbers are with the slab held still, so by the reduced mass the stretch of a bond to one of its atoms is too low, by up to about half where that atom is much the lighter.", "search": "The learned potential PET-MAD relaxed 40 starts, which were made by docking it at random sites. It then tried 16 changes to the lowest. Another learned potential relaxed 48 more starts. DFT relaxed 2 of the proposed structures.", "known_errors": ["Against 9 binding energies of H, O and small molecules on Ru, Rh and Ir, derived from measurements, the mean absolute error was 0.33 eV (29% of the mean size) in rev-vdW-DF2, 0.49 (43%) in r²SCAN+rVV10, 0.33 (29%) in optB88-vdW and 0.29 (25%) in RPBE. In rev-vdW-DF2, all of them were too strong. RPBE's error is mostly that of NH₃ and two alkanes, which it binds too weakly or not at all. In rev-vdW-DF2, 7 differences between them of over 0.2 eV (0.61 on average) were 25% off, and 100% had the right sign. So rev-vdW-DF2 missed our pass mark (0.2 eV and 25%, with differences under 50% off and 85% right in sign). Trends between faces are barely tested. No measured case had a halogen, a precursor or a large ligand, or was on Mo or a compound.", "No measured case had B, Si, P, a bare cluster or a C–C scission, and the error in an energy of formation grows with each atom.", "A random 75 early fragments were searched again, about three times as hard and from another seed. In rev-vdW-DF2 that found a state over 0.1 eV lower (3% of a mean formation energy) in 6 of them, by at most 0.8 eV. The larger ones among them had had about 50 to 65 starts on PET-MAD, where later ones have 112."], "formation_energy_eV": {"reaction": "H2O(g) + PH3(g) → PO* + 2.5 H2(g)", "rev-vdW-DF2": -1.23, "r²SCAN+rVV10": -1.26, "optB88-vdW": -1.25, "RPBE": -0.61, "range": "0.65 eV, 60% of their mean size (0.03 eV without RPBE)", "signs": "agree"}, "in_rev-vdW-DF2": {"bonded": "O to 1 Si; P to 1 Co and 3 Si", "bonds_to_the_slab_Å": {"O1–Si(s)": [1.74], "P2–Co(s)": [2.25], "P2–Si(s)": [2.48, 2.48, 2.73]}, "own_bonds_Å": {"O1–P2": 1.67}, "bader_charge_e": -1.02, "bader_charges_e": {"O1": -1.48, "P2": 0.46}, "work_function_eV": {"clean": 5.15, "with_it": 5.26}, "d_band_centre_of_the_bonded_atoms_when_clean_eV": -1.26, "largest_move_of_a_slab_atom_Å": 0.16, "poses_and_their_eV_above_it_on_the_structures_mesh": [["O to 1 Si; P to 1 Co and 3 Si", 0.0], ["O to 1 Co and 1 Si; P to 1 Co and 2 Si", 0.75]], "structure_Å": "O1 0.00 0.00 1.66; P2 0.00 -1.65 1.42; Si(s) -0.01 0.73 0.09; Co(s) -0.01 -1.46 -0.83; Si(s) -1.90 -2.50 0.06; Si(s) 1.88 -2.50 0.06"}, "run_times": ["a search for a fragment's poses with the learned potential PET-MAD (110 atoms): 218 s on 16 vCPUs (Intel Xeon).", "relaxations with a learned potential, and not DFT (110 atoms): 6 s on one shared H100.", "rev-vdW-DF2 relaxation of a slab, 3 runs (108 to 110 atoms): 32 to 242 s each on 16 vCPUs (AMD EPYC, Intel Xeon).", "rev-vdW-DF2 single point on a slab, with a search for lower electronic states, 3 runs (108 to 110 atoms): 21 to 331 s each on 16 vCPUs (AMD EPYC).", "r²SCAN+rVV10 single point on a slab, with a search for lower electronic states, 2 runs (108 to 110 atoms): 135 to 170 s each on 16 vCPUs (AMD EPYC).", "optB88-vdW single point on a slab, with a search for lower electronic states, 2 runs (108 to 110 atoms): 38 to 62 s each on 16 vCPUs (AMD EPYC).", "RPBE single point on a slab, with a search for lower electronic states, 2 runs (108 to 110 atoms): 31 to 52 s each on 16 vCPUs (AMD EPYC, Intel Xeon).", "rev-vdW-DF2 force constants of an adsorbate by finite differences in the DFT code (110 atoms): 606 s on 16 vCPUs (Intel Xeon)."]}